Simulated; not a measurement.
{"formula": "K3La2PrS6", "space_group": "C2/m", "property": "electric field gradients and quadrupole couplings", "method": {"name": "r²SCAN+rVV10", "program": "our DFT code", "known_error": "In our tests on 74 crystals, 83 quadrupole couplings of various elements lay typically 10% from the measured ones, and within 25% four times in five, though small ones can be far off."}, "notes": ["The gradients are for atoms at rest. Vzz is the tensor's principal value of largest size. A coupling is the size of eQVzz/h, for the isotope's tabulated quadrupole moment Q (Stone, IAEA, INDC(NDS)-0833, 2021). A site's number counts its element's sites in the structure's order.", "Any hyperfine field from the 4f moments of Pr is left out.", "The remaining notes are on the crystal's structure and ground state.", "Pr is calculated as trivalent, with its 4f electrons held in the core, so their moment and levels are left out. Its PAW file is pslibrary's, regenerated with an added f projector that was set by agreement with VASP.", "The gap in r²SCAN+rVV10 is usually too narrow, but the 4f levels that are left out, above all Pr's and Tb's, can really lie inside a wide gap, and make the real one narrower still."], "values": {"sites": {"K1": {"Vzz_1e21_V_per_m2": -1.08, "asymmetry": 0.11, "isotope": "39K", "quadrupole_coupling_size_MHz": 1.58, "highest_NQR_line_MHz": 0.791}, "K2": {"Vzz_1e21_V_per_m2": -1.13, "asymmetry": 0.06, "isotope": "39K", "quadrupole_coupling_size_MHz": 1.65, "highest_NQR_line_MHz": 0.825}, "La": {"Vzz_1e21_V_per_m2": 5.46, "asymmetry": 0.0, "Vzz_axis": "at 56° to its shortest bond (to S)", "isotope": "139La", "quadrupole_coupling_size_MHz": 27.2, "highest_NQR_line_MHz": 5.83}, "Pr": {"Vzz_1e21_V_per_m2": null}, "S1": {"Vzz_1e21_V_per_m2": 0.57, "asymmetry": 0.73, "isotope": "33S", "quadrupole_coupling_size_MHz": 0.951, "highest_NQR_line_MHz": 0.516}, "S2": {"Vzz_1e21_V_per_m2": 0.35, "asymmetry": 0.39, "isotope": "33S", "quadrupole_coupling_size_MHz": 0.582, "highest_NQR_line_MHz": 0.298}, "S3": {"Vzz_1e21_V_per_m2": -0.61, "asymmetry": 0.24, "isotope": "33S", "quadrupole_coupling_size_MHz": 1.03, "highest_NQR_line_MHz": 0.519}}}, "structure": {"cell": {"a": 19.02, "b": 4.25, "c": 8.77, "beta": 105.8}, "sites": [["K", "2a", 0, 0, 0], ["K", "4i", 0.3334, 0, 0.667], ["La", "4i", 0.334, 0, 0.168], ["Pr", "2c", 0, 0, 0.5], ["S", "4i", 0.1574, 0, 0.6022], ["S", "4i", 0.1751, 0, 0.0621], ["S", "4i", 0.4925, 0, 0.2727]], "relaxed_in": "r²SCAN+rVV10", "starting_structure": "a calculated one from the Alexandria database"}, "ground_state": {"method": "r²SCAN+rVV10", "program": "our DFT code", "energy_above_hull_meV_per_atom": 0, "magnetic_order_without_4f_moments": "none"}, "notes_on_the_results": {"notes": ["In 10²¹ V/m², Vzz comes out as +4.68 (asymmetry 0.06) at Pr. That isn't given as a value, since the 4f electrons are frozen as a round shell, which leaves out their own gradient."]}, "run_times": {"this_property": ["Our DFT code, r²SCAN+rVV10 single point with electric field gradients (12 atoms, 135 k-points): 13 s on 16 vCPUs (Intel Xeon)."]}}